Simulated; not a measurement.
{"material": "amorphous La₅₃Al₂₉Sr₁₈ oxynitride with 16% N", "nominal_atomic_percent": {"Al": 12.58, "La": 22.99, "N": 9.06, "O": 47.57, "Sr": 7.81}, "how_its_cells_were_made": "The learned potential PET-MAD-S 1.6 cooled 6 melts of about 100 atoms (starting temperature 3700 to 4400 K) at 82 to 96 K/ps, with its pressure corrected to DFT's, to 45% of their starting temperature, and then to 300 K in a few ps. VASP, in r²SCAN+rVV10 without spin, then relaxed each glass's atoms and volume at 0 K. Springs kept the hot anions from pairing. So fast a quench leaves more disorder than a real glass has, and the composition may really crystallise or unmix.", "cell": "Number 4 of 6. One cell's values scatter about the glass's.", "atoms_in_the_cell": {"Al": 12, "La": 23, "N": 9, "O": 47, "Sr": 8}, "structure": {"method": "A learned potential's quench, last relaxed in r²SCAN+rVV10 by our DFT code.", "cubic_cell_side_angstrom": 11.818, "positions_angstrom": {"Al": [[7.42, 9.26, 2.67], [8.0, 9.16, 11.38], [6.82, 11.26, 9.51], [9.89, 7.24, 0.38], [8.8, 4.27, 8.34], [7.41, 6.24, 2.42], [9.01, 7.39, 9.05], [1.63, 2.75, 0.59], [11.42, 5.59, 4.28], [3.14, 1.74, 2.92], [6.09, 8.25, 9.3], [5.76, 2.99, 9.85]], "La": [[9.1, 11.46, 6.14], [8.64, 1.81, 10.17], [2.36, 9.72, 3.94], [3.83, 0.12, 9.89], [5.86, 11.66, 3.72], [4.55, 8.47, 0.57], [10.75, 10.06, 9.77], [0.41, 1.75, 9.77], [0.16, 0.98, 3.53], [11.55, 5.48, 9.63], [11.56, 8.64, 6.45], [11.23, 3.26, 6.46], [8.4, 7.24, 5.78], [1.38, 10.9, 0.52], [4.72, 9.69, 6.94], [2.49, 4.71, 3.71], [1.52, 11.46, 7.06], [2.71, 6.67, 6.47], [2.44, 8.46, 9.6], [8.28, 3.23, 4.68], [6.05, 1.54, 7.37], [10.3, 4.14, 1.52], [1.1, 7.18, 1.2]], "N": [[7.6, 7.67, 3.58], [5.52, 10.03, 9.16], [6.08, 1.14, 9.97], [7.42, 7.6, 8.18], [10.37, 3.27, 8.7], [7.29, 3.54, 9.0], [3.99, 0.36, 7.35], [2.31, 9.08, 7.07], [9.34, 8.15, 10.7]], "O": [[8.62, 6.17, 1.1], [9.37, 9.26, 5.72], [0.46, 5.44, 2.75], [0.81, 5.02, 5.5], [5.74, 6.28, 1.74], [10.98, 10.72, 7.55], [4.88, 1.79, 3.07], [2.35, 9.1, 1.79], [3.91, 4.77, 5.56], [1.39, 11.37, 9.35], [11.28, 11.26, 2.06], [7.79, 0.03, 8.08], [4.94, 7.42, 6.21], [2.89, 7.0, 11.57], [3.36, 10.09, 11.21], [0.38, 10.6, 4.84], [10.58, 7.64, 8.22], [1.73, 6.22, 8.68], [6.55, 8.21, 11.07], [2.18, 2.36, 4.3], [9.14, 5.65, 9.38], [8.86, 2.51, 0.58], [5.4, 4.02, 11.2], [7.15, 1.18, 5.33], [4.74, 7.06, 9.26], [2.55, 7.22, 4.1], [1.01, 2.01, 7.46], [10.89, 8.05, 1.54], [10.2, 1.56, 5.2], [2.94, 3.15, 1.74], [2.12, 1.28, 11.52], [10.63, 0.39, 10.75], [8.04, 10.75, 3.49], [8.4, 9.41, 1.24], [11.04, 5.88, 11.81], [4.5, 10.11, 4.67], [4.5, 3.35, 8.6], [7.48, 4.56, 3.07], [10.72, 7.08, 4.83], [0.19, 2.49, 1.6], [8.57, 4.63, 6.57], [1.21, 3.81, 11.01], [10.31, 4.21, 4.07], [2.38, 0.17, 2.66], [0.63, 8.97, 10.94], [5.73, 9.6, 2.28], [8.07, 10.81, 10.7]], "Sr": [[3.35, 5.04, 10.27], [5.56, 3.7, 1.68], [5.78, 5.56, 7.54], [3.1, 2.76, 6.64], [7.13, 5.73, 10.97], [9.22, 0.0, 1.07], [10.26, 9.32, 3.32], [5.04, 7.61, 3.88]]}}, "density": {"method": "The volume that VASP's r²SCAN+rVV10 gave after the learned potential's quench.", "known_error": "It was 4% from the measured density (root mean square) in 45 oxide glasses and dense films.", "g_per_cm3": 5.13}, "thermal_conductivity": {"method": "Calculated by the harmonic theory of Allen and Feldman, in r²SCAN+rVV10 without spin, by our plane-wave PAW DFT code. That relaxed the cell's atoms again at its volume, to 0.003 eV/Å, and found its force constants by perturbation theory, at 500 eV and Γ. They were interpolated to 4×4×4 wavevectors, with the long-ranged forces of the Born charges. A mode's diffusivity sums its couplings to the others by the heat flux, and we gave that sum's delta function a Gaussian's standard deviation of 0.91 meV, which is four spacings of the lower half of the modes. The modes have Bose–Einstein statistics, and the structure is frozen at every temperature. Anharmonicity, the long free paths of sound waves, any electrons' heat and a film's interfaces are left out.", "known_error": "It usually reads low, and it failed its check on films. For about 55 bulk oxide glasses at room temperature, it gave a median 0.8 of the measured value, and 0.65 to 1.1 for eight in ten. About a quarter of those were measured as diffusivities, which we multiplied by our own heat capacities. For 19 oxide and nitride films the median was 0.8 too, but that range was 0.5 to 1.6, and it predicted the changes between one laboratory's films no better than assuming none. In–Zn and In–Ga–Zn oxides read 0.45 to 0.75, and no oxide of Hf or Zr could be checked. Other temperatures are nearly unchecked, and the cold values can be much lower still, as Si₃N₄'s was at 100 K.", "at_300_k_w_per_m_k": 0.703, "along_x_y_and_z_at_300_k_w_per_m_k": [0.699, 0.706, 0.705], "by_temperature_w_per_m_k": {"100 K": 0.406, "150 K": 0.531, "200 K": 0.613, "250 K": 0.667, "300 K": 0.703, "400 K": 0.747, "500 K": 0.77, "600 K": 0.783}}, "dielectric_response": {"method": "Perturbation theory in r²SCAN+rVV10 by our DFT code, on a shifted 2×2×2 mesh, with the ions' part from the harmonic modes at Γ. One soft mode can dominate that part in a cell.", "known_error": "These weren't themselves checked against measurements. In 356 oxide cells both constants were a median 2% above those of a method in VASP, whose static constant erred by about 25% against measured oxides. That one was 1.6 to 1.8 times too high for five of nine films with much La or Zr, and only 0.4 to 0.6 of the four highest measured constants, those of Nb₂O₅, SrTa₂O₆, LaLuO₃ and a bismuth borate.", "electronic_dielectric_constant": 4.03, "static_dielectric_constant": 18.8, "mean_born_charges_e": {"Al": 2.5, "La": 3.87, "N": -2.77, "O": -2.43, "Sr": 2.49}}, "run_times": ["r²SCAN+rVV10 relaxation, perturbation theory with a field and Allen–Feldman sums in our DFT code (99 atoms): 610 s on 16 vCPUs (AMD EPYC)."]}